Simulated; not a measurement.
{"title": "Co-reactant's ligand exchange, on α-cristobalite SiO₂(101) with 4.9 single silanols per nm²: first SiH(NMe₂)₃ binds at O–H and loses NMe₂ as HNMe₂; and in this step HCOOH replaces the grafted group's NMe₂ with O₂CH, releasing HNMe₂", "sort": "co-reactant's ligand exchange", "process": "Steps of this sort occur in a co-reactant's half-cycle of atomic layer deposition. These molecules and this surface are one of many combinations that were calculated for comparison, and need not be a working process.", "equation": "O–SiH(NMe₂)₂* + HCOOH → O–SiH(NMe₂)(O₂CH)* + HNMe₂", "notation": "A star marks what is bound to the surface. The atoms before a grafted atom count the surface's hydrogens that its ligands have taken, and it may be bonded to more. NMe₂ is dimethylamido.", "surface": "α-cristobalite SiO₂(101) with 4.9 single silanols per nm², carrying the product of O–H* + SiH(NMe₂)₃ → O–SiH(NMe₂)₂* + HNMe₂. Its Si atom is bonded to one O of the face's own", "molecules": ["SiH(NMe₂)₃, tris(dimethylamino)silane (3DMAS)", "HCOOH, formic acid", "HNMe₂, dimethylamine"], "series": [{"series": "on α-cristobalite SiO₂(101) with 4.9 single silanols per nm²: first SiHL₃ binds at O–H and loses L as HL; and in this step HCOOH replaces the grafted group's L with O₂CH, releasing HL", "what_changes": "the ligand L", "here": "NMe₂"}, {"series": "on α-cristobalite SiO₂(101) with 4.9 single silanols per nm²: first a precursor of Si binds at O–H and loses NMe₂ as HNMe₂; and in this step HCOOH replaces the grafted group's NMe₂ with O₂CH, releasing HNMe₂", "what_changes": "the rest of the precursor", "here": "SiH(NMe₂)₃"}, {"series": "on α-cristobalite SiO₂(101) with 4.9 single silanols per nm²: first SiH(NMe₂)₃ binds at O–H and loses NMe₂ as HNMe₂; and in this step HY replaces the grafted group's NMe₂ with Y, releasing HNMe₂", "what_changes": "the molecule HY", "here": "HCOOH"}], "method": {"slab": "The slab was cut from the bulk crystal, with two sheets of tetrahedra. Its lowest layers are held at the bulk's places, and their cut bonds are capped with H. Its top was annealed with the learned potential PET-MAD-S 1.6, and r²SCAN+rVV10 then chose among several forms. The cell has r²SCAN+rVV10's own lattice constants. For this record DFT relaxed all but the 40 held atoms of the slab's 131 (Si₃₃C₄H₂₈N₂O₆₄), in a periodic cell of 12.86 by 12.86 Å at 99° (1.63 nm²) that is 27.5 Å high. Any DFT that went into making the slab beforehand, as for its lattice constants, was done in our DFT code, another plane-wave PAW code.", "dft": "Plane-wave PAW DFT in VASP 6.6.1, with a cutoff of 500 eV, the Γ point alone, Gaussian smearing of 0.01 eV and a dipole correction. Each gas is one molecule in a box, at the same cutoff. The PAW datasets are VASP's C_GW_new, H_GW, N_GW_new, O_GW_new and Si, whose projectors are applied in real space on slabs. Structures were converged on r²SCAN+rVV10's own forces, to 0.03 eV/Å unless a doubt says otherwise, by our optimiser, in which a learned potential only chooses the next point, or for some of this step's minima by a preconditioned L-BFGS on DFT's forces alone. Each energy is then a single point from a fresh start, with its total moment held at a whole number. Where a closed shell on a slab had orbitals that polarise easily, or a narrow gap, a start with opposed moments was tried too, and a triplet if that won, if the gap was narrow or, in r²SCAN+rVV10, if one atom had filled and empty levels close together. A molecule with a small gap was tried at other total moments. Other methods began from r²SCAN+rVV10's moments, and on a slab kept an open shell's total. The lowest state is given, and that search can miss a lower one. The values in HSE06-D3(BJ), rev-vdW-DF2 and RPBE are such single points on r²SCAN+rVV10's structures, and not those methods' own minima or saddles. RPBE has no dispersion term, so can put a state that dispersion binds, as it does a large adsorbed molecule, far too high. Short launches in RPBE start each run, seed its spins, and print the charges of r²SCAN+rVV10's orbitals, which they then hold still. Their energies and forces, of which VASP can warn, aren't used.", "search": "Paths were searched with the potential PET-MAD (PET-MAD-S 1.6, learned from r²SCAN without spin), with D3(BJ) added. From 4 choices of reacting atoms it relaxed 335 poses with the bonds half made, tried to climb from 55 of them to saddles, and drove the bonds from 30 other starts, and found 52 paths, repeats included. The choices were of these sorts: at the grafted Si, with the molecule's hydrogen going straight to the NMe₂; at the grafted Si, with the acid's other oxygen binding. A second learned potential made 156 further searches for saddles and relaxed 200 poses of the adsorbed gas. The path that is given began as the second potential's proposal. 9 of the lowest paths were then tried in DFT. The record gives one that runs downhill from the gas if there is one, and otherwise the lowest, preferring those without side reactions. Each saddle has a negative curvature in DFT, and was followed down on both sides. A lower path, or another reaction altogether, may exist. Any barrier between the gas and the path's start wasn't searched for in DFT.", "zero_point_terms": "They are harmonic, from the vibrations of 18 atoms at and around the reacting bonds, with all the others held. Each is for r²SCAN+rVV10's own states, and needn't suit a method whose value is between others. DFT's are from central differences of 0.03 Å, which soften the turning of an X–H, so that a free H₂'s or HF's reads up to about 200i cm⁻¹. "}, "known_errors": ["This sort of step missed our check against measurements. Against 4 measured apparent activation energies, of silanes with silica's OH and of water with Al–CH₃, with zero-point terms added, r²SCAN+rVV10 was off by 0.27 eV on average (31% of their mean size), and too low in 2. On the same structures the error was 0.26 eV (30%) in HSE06-D3(BJ), 0.28 eV (33%) in rev-vdW-DF2, 0.48 eV (56%) in RPBE. Of 5 differences over 0.3 eV between those cases, r²SCAN+rVV10 had the right sign in 3, and was off by 0.45 eV (55%) on average. One reference was measured in supercritical CO₂, and one is our slope through two measured rates. No barrier of a metal precursor, or on a nitride, was checked. As a rough test of energies, one molecule's ligand exchanges in r²SCAN+rVV10 released this share of a whole cycle's measured heat, which includes the film's condensation: 72% for Al₂O₃. These checks, and any counts of repeated searches, are from calculations in our DFT code, another code. On our DFT code's structures for 81 cases, VASP's barriers and energies differed from that code's by a mean 0.016 eV in r²SCAN+rVV10 (1.4% of their mean size), by 0.009 eV or less in HSE06-D3(BJ) and RPBE (under 1%), and by 0.031 eV in rev-vdW-DF2 (3%). In the 38 quickest of 64 cases that were repeated whole, r²SCAN+rVV10's values differed by a median 0.013 eV (1%). But three of those searches ended with another path or site, and had values up to fourfold, or 1.5 eV, apart.", "In 97 random steps of this kind, searched with one potential, a second search with twice the tries found a path more than 0.1 eV lower, or one with no barrier, in 16, where barriers averaged 0.9 eV. Three slower ones hadn't ended, and neither search can find a mechanism that wasn't among its routes.", "In our DFT code, a finer k-mesh moved barriers and reaction energies by under 0.01 eV on average (under 1%), and by 0.17 eV at most.", "Energies are electronic ones, extrapolated to no smearing, with no zero-point, thermal or entropy terms and no spin–orbit coupling. They hold for this slab and coverage, and the slab's size wasn't varied for this case."], "doubts": ["Some of these results are doubtful; see the notes after them."], "reacting_bonds": {"site_and_mechanism": "at the grafted Si, with the molecule's hydrogen going straight to the NMe₂", "bonds_to_form": ["H135–N124", "Si112–O132"], "bonds_to_break": ["O132–H135"], "bonds_free_to_break_or_stay": ["Si112–N124"]}, "outcome": "Three saddles were found on the path. The path's largest rise is from the adsorbed complex to the products apart.", "values": [{"quantity": "barrier", "definition": "The energy of saddle 3 less that of the adsorbed complex. It's the path's largest rise from a minimum to a later saddle. The path itself starts 0.32 eV above the latter, and no barrier between those two was calculated. In HSE06-D3(BJ) and RPBE, another of the path's saddles or minima gives a larger value, which is the one given.", "eV": {"r²SCAN+rVV10": 0.52, "HSE06-D3(BJ)": 0.57, "rev-vdW-DF2": 0.58, "RPBE": 0.78}, "agreement": "The slab's 3 methods with dispersion span 0.06 eV, or 12% of r²SCAN+rVV10's value.", "zero_point_term_to_add_eV": {"r²SCAN+rVV10": 0.03}}, {"quantity": "saddle's energy from the gas", "definition": "The energy of saddle 3 less that of the reactants apart. It's negative where the saddle lies below the gas's level. In HSE06-D3(BJ) and RPBE, another of the path's saddles or minima gives a larger value, which is the one given.", "eV": {"r²SCAN+rVV10": -0.36, "HSE06-D3(BJ)": -0.26, "rev-vdW-DF2": -0.22, "RPBE": 0.56}, "agreement": "The slab's 3 methods with dispersion agree on the sign, and span 0.14 eV, or 39% of r²SCAN+rVV10's value. RPBE, without dispersion, has the opposite sign to r²SCAN+rVV10.", "zero_point_term_to_add_eV": {"r²SCAN+rVV10": 0.09}}, {"quantity": "reverse barrier", "definition": "The energy of saddle 3 less that of the path's end. It's the largest such rise on the way back from the path's end. In HSE06-D3(BJ) and RPBE, another of the path's saddles or minima gives a larger value, which is the one given.", "eV": {"r²SCAN+rVV10": 0.13, "HSE06-D3(BJ)": 0.18, "rev-vdW-DF2": 0.1, "RPBE": 0.54}, "agreement": "The slab's 3 methods with dispersion span 0.08 eV, or 62% of r²SCAN+rVV10's value.", "zero_point_term_to_add_eV": {"r²SCAN+rVV10": 0.04}}, {"quantity": "largest rise", "definition": "Each method's own largest rise from one state to a later one, between the reactants and the products, among the states that it calculated. In r²SCAN+rVV10 it's from the adsorbed complex to the products apart.", "eV": {"r²SCAN+rVV10": 0.7, "HSE06-D3(BJ)": 0.65, "rev-vdW-DF2": 0.7, "RPBE": 0.78}, "agreement": "The slab's 3 methods with dispersion span 0.05 eV, or 7% of r²SCAN+rVV10's value.", "zero_point_term_to_add_eV": {"r²SCAN+rVV10": -0.04}}, {"quantity": "adsorption energy", "definition": "The energy of the adsorbed complex less that of the reactants apart. It's negative where the gas binds, before it reacts. Only places near the reacting sites were searched.", "eV": {"r²SCAN+rVV10": -0.88, "HSE06-D3(BJ)": -0.83, "rev-vdW-DF2": -0.81, "RPBE": -0.22}, "agreement": "The slab's 3 methods with dispersion agree on the sign, and span 0.07 eV, or 8% of r²SCAN+rVV10's value. RPBE, without dispersion, has the same sign as r²SCAN+rVV10.", "zero_point_term_to_add_eV": {"r²SCAN+rVV10": 0.06}}, {"quantity": "reaction energy", "definition": "The energy of the products apart less that of the reactants apart. It's negative where the step releases energy. The surface after was relaxed from this path's end, and may not be in its lowest form.", "eV": {"r²SCAN+rVV10": -0.19, "HSE06-D3(BJ)": -0.19, "rev-vdW-DF2": -0.1, "RPBE": -0.51}, "agreement": "The slab's 3 methods with dispersion agree on the sign, and span 0.09 eV, or 47% of r²SCAN+rVV10's value. RPBE, without dispersion, has the same sign as r²SCAN+rVV10.", "zero_point_term_to_add_eV": {"r²SCAN+rVV10": 0.02}}, {"quantity": "reaction energy to the lowest product found", "definition": "The same equation's energy, to the lowest product of a separate search over sites and conformers, which a learned potential proposed and DFT relaxed. No path to that product was calculated. This case's series take this value. Its route or site, before it relaxed: at the grafted Si, with the molecule's hydrogen going straight to the NMe₂. In it Si112 is bonded to H113, O104, O132 and N115; O132 is bonded to C133 and Si112. It's the lower of the two in r²SCAN+rVV10, but in RPBE the product of the plain reaction energy lies lower.", "eV": {"r²SCAN+rVV10": -0.44, "HSE06-D3(BJ)": -0.4, "rev-vdW-DF2": -0.33, "RPBE": -0.45}, "agreement": "The slab's 3 methods with dispersion agree on the sign, and span 0.11 eV, or 25% of r²SCAN+rVV10's value. RPBE, without dispersion, has the same sign as r²SCAN+rVV10."}, {"quantity": "reaction energy before anything leaves", "definition": "The energy of the path's end less that of the reactants apart.", "eV": {"r²SCAN+rVV10": -0.49, "HSE06-D3(BJ)": -0.44, "rev-vdW-DF2": -0.33, "RPBE": 0.01}, "agreement": "The slab's 3 methods with dispersion agree on the sign, and span 0.16 eV, or 33% of r²SCAN+rVV10's value.", "zero_point_term_to_add_eV": {"r²SCAN+rVV10": 0.05}}, {"quantity": "desorption energy of what leaves", "definition": "The energy of the products apart less that of the path's end. It includes the surface's relaxation afterwards, and no barrier to it was searched for.", "eV": {"r²SCAN+rVV10": 0.31, "HSE06-D3(BJ)": 0.25, "rev-vdW-DF2": 0.22, "RPBE": -0.53}, "agreement": "The slab's 3 methods with dispersion agree on the sign, and span 0.09 eV, or 29% of r²SCAN+rVV10's value. RPBE, without dispersion, has the opposite sign to r²SCAN+rVV10.", "zero_point_term_to_add_eV": {"r²SCAN+rVV10": -0.03}}], "rate_constants": {"about": "log₁₀ of rates in s⁻¹ over one saddle at one site, by harmonic transition-state theory. Each takes its method's energies, and r²SCAN+rVV10's quantum vibrations of the atoms that the zero-point terms cover, with those under 50 cm⁻¹ raised to that. The spread is that of the methods with dispersion. It isn't the whole error, since tunnelling, other paths, anharmonic motion and the other atoms' entropy are left out. None is given where a barrier is too low for the theory, or from a molecule that the method binds by under 3kT. They haven't been checked against measurements, and aren't rates of growth or etching.", "tables": [{"of": "From the gas over saddle 3. It's for a free site and an ideal gas at 1 Torr, and holds while adsorbed molecules mostly desorb again. None is given where they would mostly fill the site. In HSE06-D3(BJ) and RPBE another saddle or minimum gives a larger rise, so there the step is probably slower. The products lie above this saddle, so the whole step can be far slower.", "rates": [{"celsius": 100, "log10_per_second": {"r²SCAN+rVV10": 4.0, "HSE06-D3(BJ)": 3.2, "rev-vdW-DF2": 2.2, "RPBE": -3.8}, "spread_in_decades": 1.8}, {"celsius": 200, "log10_per_second": {"r²SCAN+rVV10": 3.3, "HSE06-D3(BJ)": 2.7, "rev-vdW-DF2": 1.9, "RPBE": -2.9}, "spread_in_decades": 1.4}, {"celsius": 300, "log10_per_second": {"r²SCAN+rVV10": 2.8, "HSE06-D3(BJ)": 2.3, "rev-vdW-DF2": 1.7, "RPBE": -2.3}, "spread_in_decades": 1.1}, {"celsius": 400, "log10_per_second": {"r²SCAN+rVV10": 2.5, "HSE06-D3(BJ)": 2.1, "rev-vdW-DF2": 1.5, "RPBE": -1.8}, "spread_in_decades": 1.0}]}, {"of": "From the adsorbed complex over saddle 3. The molecule can desorb instead, so this doesn't rank gases by how readily they react. In HSE06-D3(BJ) and RPBE another saddle or minimum gives a larger rise, so there the step is probably slower. The products lie above this saddle, so the whole step can be far slower.", "rates": [{"celsius": 100, "log10_per_second": {"r²SCAN+rVV10": 5.2, "HSE06-D3(BJ)": 5.1, "rev-vdW-DF2": 4.4, "RPBE": 6.3}, "spread_in_decades": 0.8}, {"celsius": 200, "log10_per_second": {"r²SCAN+rVV10": 6.9, "HSE06-D3(BJ)": 6.8, "rev-vdW-DF2": 6.2, "RPBE": 7.7}, "spread_in_decades": 0.7}, {"celsius": 300, "log10_per_second": {"r²SCAN+rVV10": 7.9, "HSE06-D3(BJ)": 7.8, "rev-vdW-DF2": 7.4, "RPBE": 8.6}, "spread_in_decades": 0.5}, {"celsius": 400, "log10_per_second": {"r²SCAN+rVV10": 8.7, "HSE06-D3(BJ)": 8.6, "rev-vdW-DF2": 8.2, "RPBE": null}, "spread_in_decades": 0.5}]}, {"of": "Backwards from the path's end over saddle 3. The molecule can desorb instead, so this doesn't rank gases by how readily they react. In HSE06-D3(BJ) and RPBE another saddle or minimum gives a larger rise, so there the step is probably slower.", "rates": [{"celsius": 100, "log10_per_second": {"r²SCAN+rVV10": 9.5, "HSE06-D3(BJ)": 9.4, "rev-vdW-DF2": 9.9, "RPBE": null}, "spread_in_decades": 0.5}, {"celsius": 200, "log10_per_second": {"r²SCAN+rVV10": 9.9, "HSE06-D3(BJ)": 9.9, "rev-vdW-DF2": 10.3, "RPBE": null}, "spread_in_decades": 0.4}, {"celsius": 300, "log10_per_second": {"r²SCAN+rVV10": 10.2, "HSE06-D3(BJ)": 10.2, "rev-vdW-DF2": 10.5, "RPBE": null}, "spread_in_decades": 0.3}, {"celsius": 400, "log10_per_second": {"r²SCAN+rVV10": 10.4, "HSE06-D3(BJ)": 10.4, "rev-vdW-DF2": 10.7, "RPBE": null}, "spread_in_decades": 0.3}]}]}, "notes": ["Where two minima follow each other on the path, the saddle between them wasn't located. They can differ in conformation or in bonding.", "The first search's path had its top at +0.23 eV from the reactants apart in r²SCAN+rVV10, and a saddle at which none of the step's bonds was clearly changing. So the search was repeated from another seed. This record gives the second path. The first's last energy is -0.30 eV.", "HSE06-D3(BJ)'s exact exchange is on VASP's coarser grid (PRECFOCK = Fast). "], "states": {"about": "All of these are r²SCAN+rVV10's, unless a key names another method. An atom's number is its place in the cell, and a bonded neighbour is any atom within about 1.3 times the sum of the covalent radii, which at a saddle can be a mere contact. Energies count from the surface before the step, with any arriving gas far away. An imaginary wavenumber is from DFT's curvature along a direction that the optimiser's model gave, so its size is roughly a lower limit. Stiff vibrations are the harmonic ones above 1300 cm⁻¹, of the atoms around the reacting bonds alone. A slab's gap and edges are those of the whole thin slab at its k-points, surface states and underside included, so they aren't the material's own. Where a molecule has no bound empty level, its LUMO is a state of its box. The dipole is the whole cell's, and is positive where its positive end is on top. Bader's charges are from VASP's smooth valence density, in basins that critic2 found, and in tests lay up to 0.23 e from those of our DFT code (about 6% of Si's, and 10% of H's). ", "in_order": [{"state": "the surface before the step", "is": "a minimum", "lengths_Å": {"Si112–N124": 1.69}, "bonded_neighbours_Å": {"Si112": "H113 1.48, O104 1.63, N124 1.69, N115 1.76", "N124": "C123 1.45, C125 1.45, Si112 1.69"}, "bader_charges_e": {"Si112": 3.01, "N124": -1.58}, "gap_eV": {"r²SCAN+rVV10": 4.43, "HSE06-D3(BJ)": 5.27}, "band_edges_from_the_vacuum_eV": {"r²SCAN+rVV10": {"highest_filled": -5.45, "lowest_empty": -1.02}, "HSE06-D3(BJ)": {"highest_filled": -6.13, "lowest_empty": -0.86}}, "dipole_e_Å": 0.43}, {"state": "the arriving gas", "is": "a molecule of CH₂O₂", "lengths_Å": {"O132–H135": 0.97}, "stiff_vibrations_per_cm": [1392, 1813, 3029, 3675], "bonded_neighbours_Å": {"O132": "H135 0.97, C133 1.34", "H135": "O132 0.97"}, "bader_charges_e": {"O132": -1.19, "H135": 0.64}, "homo_lumo_gap_eV": {"r²SCAN+rVV10": 6.05, "HSE06-D3(BJ)": 7.46}}, {"state": "the adsorbed complex", "is": "a minimum off the path, the lowest that was found with the gas whole, which may lie at another site", "energy_eV": -0.88, "lengths_Å": {"O132–H135": 1.02, "H135–N124": 1.71, "O134–H102": 1.7}, "bonded_neighbours_Å": {"H102": "O99 0.99", "N124": "C123 1.46, C125 1.47, Si112 1.73", "O132": "H135 1.02, C133 1.31", "O134": "C133 1.22", "H135": "O132 1.02"}, "bader_charges_e": {"H102": 0.69, "N124": -1.55, "O132": -1.25, "O134": -1.23, "H135": 0.66, "sum over the atoms from the gas": -0.05}, "gap_eV": {"r²SCAN+rVV10": 5.08, "HSE06-D3(BJ)": 6.09}, "dipole_e_Å": 0.62}, {"state": "the path's start", "is": "a minimum", "energy_eV": -0.56, "lengths_Å": {"H135–N124": 4.8, "Si112–O132": 4.58, "O132–H135": 0.98, "Si112–N124": 1.69}}, {"state": "intermediate 1", "is": "a minimum", "energy_eV": -0.77, "lengths_Å": {"H135–N124": 1.62, "Si112–O132": 3.33, "O132–H135": 1.04, "Si112–N124": 1.75}}, {"state": "saddle 1", "is": "a saddle", "energy_eV": -0.54, "lengths_Å": {"H135–N124": 1.05, "Si112–O132": 3.09, "O132–H135": 1.85, "Si112–N124": 1.85}, "angles_deg": {"O132–H135–N124": 139, "Si112–N124–H135": 102, "H135–O132–Si112": 48, "N124–Si112–O132": 61}, "bonded_neighbours_Å": {"Si112": "H113 1.46, O104 1.60, N115 1.69, N124 1.85", "N124": "H135 1.05, C123 1.48, C125 1.49, Si112 1.85", "O132": "C133 1.24", "H135": "N124 1.05"}, "bader_charges_e": {"Si112": 2.99, "N124": -1.44, "O132": -1.25, "H135": 0.55}, "gap_eV": {"r²SCAN+rVV10": 5.04, "HSE06-D3(BJ)": 5.84}, "dipole_e_Å": 0.81}, {"state": "intermediate 2", "is": "a minimum", "energy_eV": -0.61, "lengths_Å": {"H135–N124": 1.06, "Si112–O132": 2.73, "O132–H135": 2.27, "Si112–N124": 1.86}}, {"state": "intermediate 3", "is": "a minimum", "energy_eV": -0.42, "lengths_Å": {"H135–N124": 1.06, "Si112–O132": 2.54, "O132–H135": 2.21, "Si112–N124": 1.85}}, {"state": "saddle 2", "is": "a saddle", "energy_eV": -0.42, "lengths_Å": {"H135–N124": 1.06, "Si112–O132": 2.41, "O132–H135": 2.22, "Si112–N124": 1.86}, "angles_deg": {"O132–H135–N124": 109, "Si112–N124–H135": 104, "H135–O132–Si112": 61, "N124–Si112–O132": 79}, "bonded_neighbours_Å": {"Si112": "H113 1.47, O104 1.61, N115 1.77, N124 1.86", "N124": "H135 1.06, C123 1.49, C125 1.49, Si112 1.86", "O132": "C133 1.25", "H135": "N124 1.06"}, "bader_charges_e": {"Si112": 2.98, "N124": -1.43, "O132": -1.26, "H135": 0.55}, "gap_eV": {"r²SCAN+rVV10": 5.17, "HSE06-D3(BJ)": 5.93}, "dipole_e_Å": 0.65}, {"state": "intermediate 4", "is": "a minimum", "energy_eV": -0.46, "lengths_Å": {"H135–N124": 1.05, "Si112–O132": 1.96, "O132–H135": 2.28, "Si112–N124": 1.89}}, {"state": "intermediate 5", "is": "a minimum", "energy_eV": -0.46, "lengths_Å": {"H135–N124": 1.03, "Si112–O132": 1.76, "O132–H135": 2.39, "Si112–N124": 2.1}}, {"state": "saddle 3", "is": "a saddle", "energy_eV": -0.36, "lengths_Å": {"H135–N124": 1.02, "Si112–O132": 1.72, "O132–H135": 2.55, "Si112–N124": 2.53}, "angles_deg": {"O132–H135–N124": 90, "Si112–N124–H135": 93, "H135–O132–Si112": 78, "N124–Si112–O132": 78}, "bonded_neighbours_Å": {"Si112": "H113 1.49, O104 1.63, O132 1.72, N115 1.69", "N124": "H135 1.02, C123 1.46, C125 1.47", "O132": "C133 1.31, Si112 1.72", "H135": "N124 1.02"}, "bader_charges_e": {"Si112": 3.05, "N124": -1.19, "O132": -1.39, "H135": 0.46}, "gap_eV": {"r²SCAN+rVV10": 3.73, "HSE06-D3(BJ)": 4.93}, "dipole_e_Å": 0.49}, {"state": "the path's end", "is": "a minimum", "energy_eV": -0.49, "lengths_Å": {"H135–N124": 1.02, "Si112–O132": 1.69, "O132–H135": 3.01, "Si112–N124": 3.4}, "bonded_neighbours_Å": {"Si112": "H113 1.47, O104 1.61, O132 1.69, N115 1.69", "N124": "H135 1.02, C123 1.45, C125 1.46", "O132": "C133 1.31, Si112 1.69", "H135": "N124 1.02"}, "bader_charges_e": {"Si112": 3.06, "N124": -1.16, "O132": -1.4, "H135": 0.41}, "gap_eV": {"r²SCAN+rVV10": 3.7, "HSE06-D3(BJ)": 4.9}, "dipole_e_Å": 0.46}, {"state": "the surface after the step", "is": "a minimum", "lengths_Å": {"Si112–O132": 1.7}, "stiff_vibrations_per_cm": [1410, 1726, 2303, 3021], "bonded_neighbours_Å": {"Si112": "H113 1.47, O104 1.63, O132 1.70, N115 1.68", "O132": "C133 1.32, Si112 1.70"}, "bader_charges_e": {"Si112": 3.03, "O132": -1.39}, "gap_eV": {"r²SCAN+rVV10": 4.28, "HSE06-D3(BJ)": 5.48}, "band_edges_from_the_vacuum_eV": {"r²SCAN+rVV10": {"highest_filled": -5.79, "lowest_empty": -1.51}, "HSE06-D3(BJ)": {"highest_filled": -6.49, "lowest_empty": -1.0}}, "dipole_e_Å": 0.34}, {"state": "the leaving gas", "is": "a molecule of C₂H₇N", "lengths_Å": {"H135–N124": 1.01}, "bonded_neighbours_Å": {"N124": "H135 1.01, C123 1.45, C125 1.45", "H135": "N124 1.01"}, "bader_charges_e": {"N124": -1.14, "H135": 0.39}, "homo_lumo_gap_eV": {"r²SCAN+rVV10": 5.13, "HSE06-D3(BJ)": 5.61}}]}, "structures": {"about": "Positions in Å of the reacting groups and the atoms that hold them, with the vacuum along +z. The slab is periodic in its plane, so two bonded atoms may be printed a cell apart. The minima and saddles are r²SCAN+rVV10's.", "the path's start": "O104 4.88 11.61 14.24; Si112 4.38 11.79 15.78; H113 5.22 10.94 16.66; N115 2.75 11.14 15.83; C123 4.62 13.70 17.72; N124 4.49 13.40 16.30; C125 4.30 14.58 15.49; H126 4.82 12.78 18.29; H127 3.71 14.16 18.12; H128 5.45 14.39 17.89; H129 5.16 15.26 15.57; H130 4.17 14.33 14.43; H131 3.40 15.14 15.79; O132 8.91 12.07 15.11; C133 10.09 11.64 15.53; O134 11.12 12.27 15.53; H135 9.02 12.98 14.75; H136 10.01 10.60 15.89", "saddle 1": "O104 4.82 11.68 14.19; Si112 4.94 11.65 15.79; H113 5.64 10.50 16.35; N115 3.44 11.81 16.56; C123 6.47 13.15 17.54; N124 6.00 13.13 16.14; C125 5.48 14.46 15.73; H126 6.97 12.20 17.76; H127 5.62 13.29 18.21; H128 7.19 13.96 17.66; H129 6.32 15.16 15.71; H130 5.05 14.41 14.73; H131 4.73 14.79 16.44; O132 7.97 11.47 15.23; C133 8.89 12.29 15.10; O134 8.79 13.55 15.27; H135 6.86 12.91 15.58; H136 9.89 11.91 14.81", "saddle 2": "O104 5.00 11.48 14.12; Si112 4.86 11.89 15.67; H113 5.41 11.06 16.76; N115 3.12 11.74 15.90; C123 5.63 14.02 17.28; N124 5.34 13.68 15.86; C125 4.50 14.72 15.21; H126 6.35 13.30 17.67; H127 4.71 13.99 17.87; H128 6.06 15.02 17.32; H129 5.10 15.64 15.13; H130 4.20 14.40 14.22; H131 3.61 14.92 15.81; O132 7.27 11.74 15.54; C133 8.16 12.55 15.21; O134 8.02 13.81 15.10; H135 6.30 13.73 15.41; H136 9.17 12.13 14.99", "saddle 3": "O104 4.92 11.68 14.24; Si112 5.53 11.27 15.70; H113 5.77 9.81 15.55; N115 4.42 11.33 16.97; C123 6.06 14.18 17.25; N124 5.65 13.78 15.90; C125 4.66 14.73 15.37; H126 6.87 13.54 17.61; H127 5.21 14.08 17.93; H128 6.40 15.23 17.29; H129 5.09 15.73 15.24; H130 4.27 14.40 14.41; H131 3.82 14.82 16.06; O132 7.19 11.52 16.06; C133 8.29 12.15 15.74; O134 8.37 13.17 15.08; H135 6.47 13.84 15.30; H136 9.18 11.65 16.15", "the path's end": "O104 5.03 11.66 14.26; Si112 5.37 11.17 15.76; H113 5.70 9.74 15.81; N115 4.04 11.47 16.74; C123 6.16 15.16 16.97; N124 5.61 14.57 15.76; C125 4.56 15.39 15.19; H126 6.97 14.54 17.36; H127 5.37 15.20 17.74; H128 6.54 16.18 16.83; H129 4.87 16.43 15.01; H130 4.23 14.97 14.24; H131 3.69 15.41 15.86; O132 6.80 11.80 16.43; C133 7.92 12.41 16.12; O134 8.21 12.90 15.05; H135 6.35 14.45 15.07; H136 8.59 12.45 16.99"}, "notes_on_the_results": {"doubts": ["Another proposed path, which might be lower, came to nothing in DFT. What stays took another site.", "One of the potential's lowest adsorbed complexes reacted as DFT relaxed it, by this step or another, so there may be a way with no barrier, or a deeper well before the saddle."]}, "run_times": ["search for the lowest product with the learned potential PET-MAD and D3(BJ), 2 runs (136 to 141 atoms): 470 to 885 s each on 16 vCPUs (AMD EPYC, Intel Xeon).", "first guesses at the step's saddles with the learned potential PET-MAD and D3(BJ), 3 runs (136 to 141 atoms): 389 to 659 s each on 16 vCPUs (AMD EPYC, Intel Xeon).", "relaxations with a learned potential, and not DFT, 4 runs (126 to 136 atoms): 25 to 60 s each on one shared H100.", "checks of the proposed structures with the learned potential PET-MAD and D3(BJ), 4 runs (136 to 141 atoms): 86 to 336 s each on 8 vCPUs (AMD EPYC).", "search for the step's paths with the learned potential PET-MAD and D3(BJ), 2 runs (136 atoms): 5,461 to 9,329 s each on 16 vCPUs (AMD EPYC, Intel Xeon).", "searches for saddles and their ends with a learned potential, and not DFT, 6 runs (136 atoms): 22 to 282 s each on one shared H100.", "single points of a molecule or a capped cluster in HSE06-D3(BJ), ωB97M-V, r²SCAN+rVV10, in a triple-zeta basis, in PySCF, 2 runs (5 to 10 atoms): 17 to 28 s each on 8 vCPUs (AMD EPYC, Intel Xeon).", "CCSD(T) of a molecule or a capped cluster in a triple-zeta basis, with MP2 in a quadruple-zeta one, in PySCF, 2 runs (5 to 10 atoms): 16 to 26 s each on 8 vCPUs (Intel Xeon)."]}